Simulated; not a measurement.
{"formula": "Ag2CdSiTeS3", "space_group": "Cm", "property": "surface energy and band edges", "of": {"face": "(1 1 0)", "terminations": ["half a plane of Te, with Ag at 0.58 Å beneath it as cut", "half a plane of Te, with Cd at 0.78 Å beneath it as cut"]}, "method": {"name": "r²SCAN on a slab, with HSE06 for the band edges that are marked so", "program": "dft", "known_error": "In our tests on ten faces, ionisation energies were on average 0.4 eV off in HSE06 and 0.8 in r²SCAN, and up to 1.1 and 1.7 too low (MgO), and seven faces' affinities 0.3 and 0.4 eV off on average, and up to 0.9 and 1.2; the surface energy is untested."}, "notes": ["The band edges are the crystal's own, and leave out the face's states in the gap, which either side may hold.", "The cut leaves half of one plane on each side, and a face that ends in a whole plane can have very different values.", "The slab's two sides differ, so its energy and stress are their means, and any pair of numbers is in the order of the terminations.", "The slab is bare and stoichiometric. A learned potential (PET-OMat) chose its cut and starting positions, from which r²SCAN relaxed it, with its middle held. A reconstruction may have been missed.", "The values leave out spin–orbit coupling.", "The remaining notes are on the crystal's structure and ground state.", "r²SCAN puts Cu's and Ag's filled d levels too high, so such a compound's gap is typically 0.6 to 1.1 eV too narrow, and can close."], "caution": "Some of these results are doubtful; see the notes after them.", "values": {"mean_surface_energy_J_per_m2": 0.42, "ionisation_energy_eV": [5.81, 5.23], "electron_affinity_eV": [4.85, 4.27], "ionisation_energy_hse06_eV": [6.21, 5.6], "electron_affinity_hse06_eV": [4.71, 4.1], "filled_surface_states_above_valence_top_eV": 0.3, "mean_tensile_surface_stress_averaged_over_directions_N_per_m": 0.0, "outer_atoms_move_out_from_slab_middle_A": [{"Te": 0.27}, {"Te": 0.29}]}, "structure": {"cell": {"a": 8.236, "b": 7.94, "c": 7.135, "beta": 123.92}, "sites": [["Ag", "4b", 0, 0.2085, 0], ["Cd", "2a", 0.4714, 0, 0.4702], ["Si", "2a", 0.9532, 0, 0.4617], ["Te", "2a", 0.3198, 0, 0.7367], ["S", "2a", 0.8454, 0, 0.6725], ["S", "4b", 0.3625, 0.2832, 0.2453]], "relaxed_in": "r²SCAN", "starting_structure": "a calculated one from the Open Quantum Materials Database", "slab": {"atoms": 64, "thickness_A": 20.7, "surface_cell": {"a": 7.13, "b": 10.79, "gamma": 76.3}}}, "ground_state": {"method": "r²SCAN", "program": "dft", "energy_above_hull_meV_per_atom": 72, "magnetic_order": "none"}, "notes_on_the_results": {"notes": ["Relaxing moves Cd atoms by up to 2.6 Å, so the values are of a face that has rearranged, and may no longer end as it was cut.", "The cut breaks 2.7 Ag–S (2.55 Å), 2.7 Ag–Te (2.82 Å), 2.7 Cd–S (2.61 Å), 1.3 Cd–Te (2.80 Å) and 1.3 Si–Te (2.52 Å) bonds per nm², for the two new faces together.", "Another cut of this face gives 0.36 J/m², as the mean of its two sides."]}, "run_times": {"this_property": ["The learned potential PET-OMat, first guess at the structure, which DFT may not use (8 atoms): 8 s on 4 vCPUs (AMD EPYC).", "The learned potential PET-OMat, screening and relaxations of candidate slabs, 4 runs (at most 128 atoms): from 52 s (1 face) to 3.1 min (13 faces) on 16 vCPUs, summing to 7.0 min.", "r²SCAN single point, 25 runs: from 14 s (48 atoms, 6 k-points, cell with vacuum) to 8.9 min (96 atoms, 30 k-points, cell with vacuum) on 16 vCPUs, summing to 39 min.", "r²SCAN single point, 3 runs: from 13 s (8 atoms, 150 k-points) to 52 s (16 atoms, 84 k-points) on 4 vCPUs (Intel Xeon 6975P-C), summing to 83 s.", "r²SCAN relaxation in a fixed cell, 7 runs (12 k-points, cell with vacuum): from 52 s (32 atoms, 7 steps) to 4.4 min (64 atoms, 13 steps) on 16 vCPUs (AMD EPYC), summing to 14 min.", "r²SCAN single point with band energies, 3 runs (cell with vacuum): from 91 s (48 atoms, 15 k-points, bands at 22 k-points) to 2.7 min (64 atoms, 12 k-points, bands at 17 k-points) on 16 vCPUs, summing to 6.5 min.", "r²SCAN single point with band energies, 2 runs (8 atoms, bands at 1 k-point): 12 s (75 k-points) and 15 s (100 k-points) on 4 vCPUs (AMD EPYC).", "HSE06 single point with band energies (8 atoms, 75 k-points, bands at 2 k-points): 24 s on 16 vCPUs (AMD EPYC).", "HSE06 single point, 3 runs (6 k-points, cell with vacuum): from 75 s (32 atoms) to 2.9 min (48 atoms) on 16 vCPUs (AMD EPYC), summing to 6.3 min.", "Together these used 19 vCPU-hours.", "These runs were for 6 cuts of its faces together."]}}